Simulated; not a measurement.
{"formula": "CsPbSeF", "space_group": "R-3m", "property": "refractive index and optical absorption", "method": {"name": "r²SCAN+rVV10 by independent particles, moved to HSE06's gap, without excitons, local fields, phonons or spin–orbit coupling", "program": "dft", "known_error": "In our tests on 54 crystals with direct gaps over 1.2 eV, it missed the refractive index measured below the gap by 3% on average, while Abbe numbers were about a quarter too high, and absorption near the edge was often only half the measured."}, "notes": ["If p, d or f levels of Pb form a band edge, spin–orbit coupling mixes them, which can shrink the spread between polarisations.", "The onsets share the error of HSE06's gap. In our tests on ten halides of Tl or Pb, HSE06 without spin–orbit coupling missed the measured gap by 0.3 eV on average, either way.", "In our tests on five halides of Tl or Pb, HSE06's gap with the coupling was 0.4 to 1.0 eV narrower than the measured one.", "Coordinates of k are in the reciprocal axes of the conventional cell.", "The remaining notes are on the crystal's structure and ground state.", "Without spin–orbit coupling, the gap in r²SCAN+rVV10 of a compound of Pb, Bi or Po can be far wider than the real one, as it is in PbTe and Bi₂Te₃.", "With spin–orbit coupling a gap in r²SCAN+rVV10 is usually too narrow, so it needn't be nearer the real one than the gap without."], "caution": "Some of these results are doubtful; see the notes after them.", "structure": {"cell": {"a": 5.142, "c": 32.846}, "sites": [["Cs", "6c", 0, 0, 0.124], ["Pb", "6c", 0, 0, 0.2892], ["Se", "6c", 0, 0, 0.3829], ["F", "6c", 0, 0, 0.2128]], "relaxed_in": "r²SCAN+rVV10", "starting_structure": "a calculated one from the Alexandria database"}, "values": {"refractive_index_at_long_wavelengths": 2.38, "electronic_permittivity": 5.67, "refractive_index_at_589_nm": 2.71, "refractive_index_at_589_nm_by_polarisation": {"across c": 2.92, "along c": 2.24}, "birefringence_at_long_wavelengths": 0.372, "birefringence_at_589_nm": 0.671, "abbe_number": null, "onset_of_direct_absorption_at_1_per_μm_eV": 2.57, "onset_above_band_gap_eV": 0.37, "onset_of_direct_absorption_at_10_per_μm_eV": 2.6, "direct_absorption_at_589_nm_per_μm": 0, "efficiency_of_an_ideal_solar_cell_0.5_μm_thick_by_direct_absorption_percent": 9.3}, "ground_state": {"method": "r²SCAN+rVV10", "program": "dft", "energy_above_hull_meV_per_atom": 90, "magnetic_order": "none"}, "notes_on_the_results": {"notes": ["Every transition is moved up by 0.31 eV, which makes the least direct gap 2.57 eV, as in HSE06. The band gap in HSE06 is 2.20 eV, and without phonons nothing is absorbed between the two.", "The transition across r²SCAN+rVV10's least direct gap, at a point near k = (0.3, 0.3, 0), is allowed: its Kane energy 2|p|²/m is 1.47 eV, as a mean over polarisations (2.2 across c and 0.00 along c).", "Some polarisation reaches 1 per μm at 2.57 eV, and at 2.78 eV all of them do, a spread of 0.21 eV. By axis, it is first reached at 2.57 eV across c and 2.78 eV along c.", "Up to 10 eV, the mean ε₂, smoothed by 0.1 eV, has peaks of 6.1 at 3.3 eV, 12 at 4.9 eV and 2.7 at 7.5 eV.", "The mean index rises by 0.7126 from 656 to 486 nm, for an Abbe number of 2.4, which doesn't count, since the crystal absorbs at or near those wavelengths.", "Sunlight (AM1.5G) offers 10.6 mA/cm² above the band gap of 2.20 eV, of which a film 500 nm thick on a mirror, with no reflection at its front, absorbs 5.3 by direct transitions. With only the radiative loss of a perfect absorber with that gap, a film's efficiency would be 9.3%. With so indirect a gap a real film also absorbs with a phonon's help, as silicon does, and could be far more efficient.", "Spin–orbit coupling, which is left out, narrows the least direct gap by 0.85 eV, and may move the onsets by as much. The absorption at 589 nm could then be much stronger. A solar cell's efficiency could be far from this one."]}, "run_times": {"this_property": ["HSE06 single point with band energies (8 atoms, 49 k-points, bands at 5 k-points): 41 s on 16 vCPUs (Intel Xeon).", "r²SCAN+rVV10 single point with independent-particle optics (8 atoms, 100 k-points, 91 bands, k·p interpolation between the k-points): 51 s on 4 vCPUs (Intel Xeon).", "r²SCAN+rVV10 single point with independent-particle optics (8 atoms, 100 k-points, 1 k-point for the optics, 16 empty bands): 26 s on 4 vCPUs (Intel Xeon).", "Together these used 16 vCPU-minutes."]}}